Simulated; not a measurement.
{"material": "amorphous SiO₂/largely crystalline HfO₂ with an oxide layer of Hg, at 10.9×10¹⁴ cations/cm²", "family": "thinner and thicker dipole layers between amorphous silica and largely crystalline hafnia", "design": {"dopant": "Hg", "codopant": null, "share": 50, "cations": 12}, "added_cations_1e14_per_cm2": {"Hg": 10.88}, "method": "Learned potentials made this structure. NEP89 quenched the two films, and PET-MAD relaxed them, and then, with every mass set to 25 u, melted the middle of the stack at 5000 K, held it at 3200 K for 4.5 ps, cooled it to 1400 K in 9 ps and then to 100 K, and relaxed it. r²SCAN at 500 eV (PAW, Γ point, dipole correction) then relaxed it for up to 12 steps, towards 0.12 eV/Å. Atoms tagged 0 stayed where the potentials put them, and those tagged 2 moved as one body. The undoped stacks' and crystalline oxides' values were calculated beforehand in the DFT code, with the same PAW files. A threshold shift is the vacuum step of a blank, which is the same stack with a layer of HfO₂, less this stack's. The blank's layer has as many cations as this one. What HSE06 adds to the blank is taken from a blank with eight. No cell was tested for whether bonds still join the silica to the hafnia.", "check_against_measurements": "At this dose the method failed its check. With La, Al and Y, mean shifts from the blank were 0.37 V off, where predicting no shift gives 0.29, though the three came out in the measured order. From the stack with no layer, which wasn't the check's zero, they were 0.20 V off. The measured values were interpolated or scaled from other doses, and the other elements and quantities are unchecked at this one. No measured shift was compared for Hg.", "limits": "There is no silicon channel, gate metal or fixed charge, and the layer was put at the interface by hand. The potentials have no explicit long-range electrostatics. PET-MAD's energies favour large dipoles more than r²SCAN's do, so it probably exaggerates differences between layers. The slab's free faces can set its gap. The melt's height is fixed by an assumed volume for each oxide, which the added thickness mostly repeats.", "note": "This is one small glass. Its step scatters from glass to glass by 0.6 to 1.2 V, depending on the layer, so only the mean of many is a prediction. A state's shares are as the DFT code divides it among the atoms, and another division would give other shares.", "zero_of_the_shifts": "The blank only adds HfO₂ to HfO₂, which should shift nothing, yet its vacuum step lies 0.41 ± 0.05 V from that of the stack with no layer, for an unknown cause. So the zero of these shifts is unsure by about that much, and those from the blank were mostly more negative than the measured ones.", "r2SCAN": {"vacuum_step_hafnia_less_silica_eV": -0.178, "slab_gap_eV": 0.359, "highest_filled_state_shares": {"O": 0.82, "Si": 0.0, "Hf": 0.0, "Hg": 0.18}, "lowest_empty_state_shares": {"O": 0.75, "Si": 0.0, "Hf": 0.03, "Hg": 0.22}, "threshold_shift_V": -1.682, "largest_force_left_eV_per_angstrom": 0.044, "dopants": {"Hg": {"effective_coordination_number": 2.12, "oxygen_bond_angstrom": 2.039, "share_of_its_oxygens_on_Si": 0.0, "share_of_its_oxygens_on_Hf": 0.67}}, "Si_O_Si_bridges": 48, "oxygens_on_one_Si": 0, "O_O_bonds": 0}, "structure_from_the_learned_potentials": {"cell_angstrom": [10.5, 10.5, 30.0], "elements": "O Si O O O O Si O O O Si O O Si O O Si Si Si O O Si O O O Si Si O Si O O O Si O O Si Si O O Si O Si O Si O O O O Si Si O O Si O O Si O O Si O O O O O O O Si O O O Si O O O Hf O O O O O Hf O O Hf O O Hf O O O Hf O O O Hf O O O Hf O Hf O O O O O O O O O O O Hf O O Hf Hf Hf O O Hf O O Hf Hf Hf Hf Hf Hf Hf O O O Hf Hf Hf O O O O O O Hf O O Hg Hg O Hg Hg Hg O Hg O O Hg O Hg O O O Hg O Hg O O Hg Hg", "tags": "010010001011001101110100101100110100100110001000000100100001011101101111112212221112112212212112212111222112122222112122222121222111111121111212111111111111111111111111", "positions_angstrom": [[7.891, 5.193, 6.159], [9.328, 1.775, 10.238], [6.822, 0.282, 7.889], [1.609, 0.13, 7.839], [1.875, 1.575, 10.124], [0.536, 1.276, 5.718], [8.693, 3.921, 6.823], [8.406, 7.182, 7.86], [9.854, 0.491, 11.13], [0.491, 7.145, 7.752], [8.822, 4.689, 9.932], [7.812, 1.681, 9.701], [2.058, 3.404, 5.209], [9.74, 7.282, 8.799], [9.69, 6.09, 9.942], [7.082, 8.942, 9.754], [4.563, 2.6, 8.097], [2.356, 7.961, 11.244], [3.285, 5.093, 11.308], [4.887, 5.204, 11.647], [5.439, 8.671, 7.592], [9.968, 9.34, 11.033], [3.94, 5.146, 5.07], [1.858, 6.798, 5.479], [3.053, 5.203, 9.702], [4.308, 0.776, 5.769], [6.032, 5.982, 10.776], [0.898, 8.675, 11.532], [6.03, 9.64, 8.742], [7.02, 7.79, 5.686], [1.867, 1.009, 15.213], [3.934, 1.078, 11.738], [7.302, 1.797, 8.155], [9.843, 8.73, 9.525], [4.41, 7.724, 5.324], [0.564, 7.515, 6.156], [7.102, 8.724, 11.364], [9.622, 7.086, 5.528], [4.414, 2.258, 5.02], [3.181, 2.217, 10.848], [0.089, 3.888, 13.172], [1.221, 1.483, 8.642], [6.127, 2.892, 8.195], [3.434, 6.524, 5.806], [7.298, 5.02, 10.422], [3.928, 3.719, 7.143], [5.436, 10.142, 5.411], [4.317, 1.161, 7.36], [8.194, 6.815, 6.28], [3.628, 3.622, 5.554], [8.135, 2.38, 6.871], [2.852, 3.567, 11.727], [0.884, 2.815, 6.138], [3.536, 6.479, 7.416], [10.138, 1.548, 8.856], [1.424, 10.497, 6.217], [8.848, 4.271, 8.384], [2.868, 0.084, 5.481], [5.616, 8.594, 5.975], [9.443, 3.364, 10.716], [0.703, 9.109, 5.899], [2.506, 6.433, 11.919], [6.569, 7.226, 11.666], [4.815, 10.142, 9.715], [10.112, 3.799, 6.05], [4.103, 2.652, 9.618], [3.653, 6.544, 8.997], [1.507, 2.741, 7.654], [5.23, 6.576, 9.474], [8.64, 8.86, 11.874], [4.553, 10.117, 11.329], [2.762, 7.752, 9.665], [4.772, 8.996, 19.194], [8.179, 6.244, 19.361], [10.09, 0.683, 23.45], [8.342, 10.067, 23.164], [4.612, 1.147, 19.24], [6.59, 9.745, 24.975], [8.341, 7.343, 22.971], [8.338, 2.093, 22.964], [10.111, 5.014, 19.458], [3.102, 6.182, 21.329], [1.125, 7.222, 15.16], [4.839, 8.597, 24.553], [10.051, 3.451, 20.998], [10.122, 0.924, 21.296], [1.339, 8.599, 24.556], [1.338, 4.82, 23.166], [6.144, 7.645, 16.022], [4.839, 10.068, 23.161], [8.339, 3.344, 24.55], [6.628, 3.491, 21.17], [8.34, 4.818, 23.164], [10.111, 6.169, 21.213], [8.305, 7.581, 20.863], [3.09, 2.052, 24.92], [3.094, 7.303, 24.928], [10.025, 8.719, 21.092], [6.589, 5.932, 23.455], [3.132, 8.712, 21.091], [10.052, 10.156, 19.633], [2.855, 10.424, 17.475], [4.837, 4.82, 23.165], [6.586, 7.304, 24.923], [6.588, 2.052, 24.918], [1.488, 6.342, 19.331], [3.008, 0.93, 21.266], [4.836, 7.344, 22.968], [1.174, 1.106, 19.17], [4.837, 2.093, 22.964], [10.086, 2.051, 24.923], [1.339, 10.068, 23.163], [3.089, 0.683, 23.449], [1.336, 7.346, 22.974], [7.55, 1.763, 13.135], [8.332, 2.329, 20.8], [8.341, 8.596, 24.554], [1.305, 2.396, 20.79], [3.088, 9.745, 24.976], [1.336, 2.096, 22.966], [4.838, 3.344, 24.55], [10.091, 9.743, 24.979], [10.087, 7.301, 24.932], [1.379, 7.629, 20.851], [10.089, 5.934, 23.458], [3.147, 10.18, 19.56], [1.338, 3.346, 24.552], [6.591, 0.681, 23.448], [3.088, 5.934, 23.457], [1.054, 0.83, 17.053], [6.636, 8.647, 21.055], [4.928, 3.78, 19.314], [6.569, 1.052, 21.368], [6.599, 4.943, 19.799], [4.88, 7.663, 20.816], [4.848, 2.325, 20.82], [6.588, 4.492, 24.978], [6.601, 6.164, 21.398], [10.128, 5.708, 17.475], [10.273, 9.868, 17.354], [3.313, 4.813, 17.469], [10.088, 4.492, 24.98], [3.118, 4.96, 19.644], [3.087, 4.492, 24.98], [1.346, 3.853, 19.312], [4.327, 0.439, 16.116], [10.334, 7.744, 17.322], [4.938, 6.245, 19.386], [5.124, 4.235, 16.791], [8.584, 3.14, 16.691], [7.998, 3.69, 13.354], [6.809, 3.72, 15.877], [2.238, 6.071, 16.374], [8.506, 8.789, 19.085], [6.007, 9.768, 12.011], [7.294, 6.622, 14.77], [3.497, 8.978, 11.803], [6.528, 10.363, 19.378], [1.336, 9.079, 19.395], [3.097, 3.46, 21.06], [8.44, 5.67, 13.484], [0.997, 2.448, 14.181], [8.442, 0.976, 19.284], [7.282, 8.171, 17.563], [8.285, 3.772, 19.207], [10.43, 2.438, 16.849], [6.149, 1.185, 14.487], [0.378, 5.646, 14.116]]}, "structure_after_r2SCAN": {"cell_angstrom": [10.5, 10.5, 30.0], "elements": "O Si O O O O Si O O O Si O O Si O O Si Si Si O O Si O O O Si Si O Si O O O Si O O Si Si O O Si O Si O Si O O O O Si Si O O Si O O Si O O Si O O O O O O O Si O O O Si O O O Hf O O O O O Hf O O Hf O O Hf O O O Hf O O O Hf O O O Hf O Hf O O O O O O O O O O O Hf O O Hf Hf Hf O O Hf O O Hf Hf Hf Hf Hf Hf Hf O O O Hf Hf Hf O O O O O O Hf O O Hg Hg O Hg Hg Hg O Hg O O Hg O Hg O O O Hg O Hg O O Hg Hg", "tags": "010010001011001101110100101100110100100110001000000100100001011101101111112212221112112212212112212111222112122222112122222121222111111121111212111111111111111111111111", "positions_angstrom": [[7.891, 5.193, 6.159], [9.33, 1.782, 10.246], [6.822, 0.282, 7.889], [1.609, 0.13, 7.839], [1.88, 1.573, 10.121], [0.536, 1.276, 5.718], [8.693, 3.921, 6.823], [8.406, 7.182, 7.86], [9.852, 0.484, 11.119], [0.491, 7.145, 7.752], [8.826, 4.693, 9.931], [7.815, 1.697, 9.701], [2.058, 3.404, 5.209], [9.74, 7.282, 8.799], [9.696, 6.091, 9.936], [7.077, 8.937, 9.755], [4.563, 2.6, 8.097], [2.364, 7.962, 11.239], [3.281, 5.091, 11.304], [4.885, 5.197, 11.638], [5.439, 8.671, 7.592], [9.969, 9.336, 11.029], [3.94, 5.146, 5.07], [1.858, 6.798, 5.479], [3.047, 5.202, 9.699], [4.308, 0.776, 5.769], [6.033, 5.978, 10.776], [0.905, 8.674, 11.523], [6.03, 9.64, 8.742], [7.02, 7.79, 5.686], [2.081, 1.096, 15.432], [3.944, 1.079, 11.735], [7.302, 1.797, 8.155], [9.839, 8.731, 9.519], [4.41, 7.724, 5.324], [0.564, 7.515, 6.156], [7.101, 8.718, 11.366], [9.622, 7.086, 5.528], [4.414, 2.258, 5.02], [3.186, 2.214, 10.847], [0.319, 3.93, 13.305], [1.221, 1.483, 8.642], [6.127, 2.892, 8.195], [3.434, 6.524, 5.806], [7.302, 5.021, 10.422], [3.928, 3.719, 7.143], [5.436, 10.142, 5.411], [4.317, 1.161, 7.36], [8.194, 6.815, 6.28], [3.628, 3.622, 5.554], [8.135, 2.38, 6.871], [2.856, 3.564, 11.718], [0.884, 2.815, 6.138], [3.536, 6.479, 7.416], [10.139, 1.561, 8.862], [1.424, 10.497, 6.217], [8.848, 4.271, 8.384], [2.868, 0.084, 5.481], [5.616, 8.594, 5.975], [9.454, 3.374, 10.725], [0.703, 9.109, 5.899], [2.512, 6.438, 11.916], [6.567, 7.221, 11.666], [4.816, 10.141, 9.717], [10.112, 3.799, 6.05], [4.106, 2.65, 9.617], [3.654, 6.54, 8.997], [1.507, 2.741, 7.654], [5.231, 6.564, 9.47], [8.642, 8.854, 11.866], [4.563, 10.117, 11.333], [2.768, 7.754, 9.661], [5.176, 9.284, 19.397], [8.425, 6.547, 19.62], [10.352, 0.91, 23.715], [8.604, 10.293, 23.428], [5.187, 1.306, 19.491], [6.852, 9.971, 25.24], [8.603, 7.57, 23.236], [8.599, 2.32, 23.228], [10.372, 5.254, 19.753], [3.365, 6.426, 21.574], [1.225, 7.275, 15.379], [5.101, 8.824, 24.817], [10.308, 3.694, 21.268], [10.352, 1.158, 21.511], [1.6, 8.826, 24.82], [1.6, 5.047, 23.43], [6.311, 7.276, 16.329], [5.101, 10.294, 23.425], [8.6, 3.571, 24.814], [6.887, 3.762, 21.461], [8.602, 5.045, 23.428], [10.377, 6.419, 21.479], [8.498, 7.83, 21.178], [3.352, 2.278, 25.184], [3.356, 7.53, 25.193], [10.212, 8.936, 21.198], [6.851, 6.159, 23.719], [3.452, 8.937, 21.247], [10.301, 10.417, 19.863], [3.175, 10.816, 17.77], [5.099, 5.046, 23.429], [6.848, 7.531, 25.188], [6.85, 2.279, 25.182], [1.738, 6.585, 19.581], [3.317, 1.179, 21.424], [5.097, 7.571, 23.233], [1.382, 1.345, 19.411], [5.099, 2.32, 23.228], [10.348, 2.277, 25.187], [1.6, 10.295, 23.427], [3.351, 0.91, 23.713], [1.598, 7.573, 23.238], [7.826, 1.866, 13.224], [8.57, 2.581, 21.105], [8.602, 8.823, 24.819], [1.556, 2.648, 21.054], [3.35, 9.972, 25.24], [1.598, 2.322, 23.23], [5.1, 3.571, 24.814], [10.353, 9.97, 25.244], [10.348, 7.528, 25.196], [1.636, 7.842, 21.105], [10.35, 6.161, 23.722], [3.39, 10.425, 19.814], [1.599, 3.573, 24.816], [6.853, 0.908, 23.712], [3.35, 6.161, 23.721], [1.286, 1.042, 17.283], [6.856, 8.902, 21.396], [5.188, 3.99, 19.587], [6.842, 1.292, 21.614], [6.866, 5.17, 20.045], [5.17, 7.857, 21.136], [5.168, 2.583, 21.143], [6.85, 4.719, 25.242], [6.847, 6.389, 21.644], [10.328, 5.913, 17.754], [10.527, 10.044, 17.653], [3.581, 5.052, 17.732], [10.35, 4.718, 25.244], [3.369, 5.183, 19.904], [3.349, 4.719, 25.244], [1.601, 4.089, 19.574], [4.584, 0.692, 16.254], [10.507, 7.935, 17.584], [5.21, 6.505, 19.622], [5.419, 4.594, 17.011], [8.873, 3.436, 16.855], [8.236, 3.803, 13.405], [7.121, 4.106, 16.096], [2.399, 6.196, 16.606], [8.389, 9.173, 19.281], [6.017, 9.775, 12.014], [7.521, 6.548, 14.915], [3.505, 8.977, 11.8], [6.806, 10.551, 19.526], [1.617, 9.354, 19.695], [3.365, 3.69, 21.317], [8.673, 5.787, 13.498], [1.224, 2.5, 14.334], [8.57, 1.209, 19.526], [7.403, 8.067, 17.786], [8.546, 4.02, 19.49], [10.672, 2.626, 17.052], [6.399, 1.355, 14.573], [0.607, 5.666, 14.297]]}, "run_times": ["melt and quench of 2 cells with the learned potential PET-MAD, 64 runs (168 atoms): 2,185 to 7,542 s each on 4 vCPUs (AMD EPYC, Intel Xeon).", "r²SCAN relaxation, 117 runs (168 atoms): 182 to 1,627 s each on 16 vCPUs (AMD EPYC, Intel Xeon).", "HSE06 single point, 3 runs (168 atoms): 560 to 1,955 s each on 16 vCPUs (AMD EPYC, Intel Xeon)."]}